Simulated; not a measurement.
{"formula": "Nb2Pd3Se8", "space_group": "Pbam", "property": "point defect", "of": {"defect": "W on Nb's site"}, "method": {"name": "r²SCAN supercell at one k-point, searched from several starting structures in PBEsol, corrected for its size, and set against HSE06's band edges", "program": "VASP 6.6.1, with our DFT code for the band edges and the permittivity, and pydefect 0.10.1 for the correction"}, "notes": ["Charges from +1 to −1 were calculated, in a supercell of 78 atoms whose images lie 10.8 Å apart. There, at one mean-value k-point, away from Γ, VASP relaxed ten defect structures with PBEsol, and then, with r²SCAN, the best at each charge that the defect held. A relaxation stops, often at its first step in the second functional, once it is predicted to gain under 4 meV more in the first or 8 meV in the second, and that gain is counted. One that runs out of steps may have up to 50 meV left. The size correction (after Kumagai and Oba) uses a static permittivity of 12.9 to 19.2 by axis.", "Only the nearest neighbours are listed, so longer bonds may be left out.", "Spin–orbit coupling is left out, though it is strong in the 5d shell of W, so any level or spin that involves that shell is less sure."], "structure": {"cell": {"a": 11.029, "b": 15.384, "c": 3.592}, "sites": [["Pd", "2a", 0, 0, 0], ["Pd", "4g", 0.1398, 0.2776, 0], ["Nb", "4h", 0.2, 0.8776, 0.5], ["Se", "4g", 0.0316, 0.8427, 0], ["Se", "4g", 0.2227, 0.0011, 0], ["Se", "4h", 0.0672, 0.3756, 0.5], ["Se", "4h", 0.2341, 0.7131, 0.5]], "relaxed_in": "r²SCAN", "starting_structure": "a calculated one from the Materials Project"}, "values": {"host_band_gap_eV": 1.01, "stable_charges": [1, 0], "further_charges_may_be_stable": true, "transition_levels": [{"charges": "+1/0", "above_valence_band_eV": 0.97, "below_conduction_band_eV": 0.04}], "formation_energy_with_fermi_level_at_valence_band_top_eV": {"+1": -0.27, "0": 0.7}, "formation_energy_with_fermi_level_in_mid_gap_eV": 0.23, "growth_for_these_energies": {"favours_the_defect": "most", "chemical_potentials_from_elements_at_0_K_eV": {"W": -1.44, "Nb": -3.06}, "in_equilibrium_with": ["solid PdSe from the Materials Project", "solid PdSe₂ from the Materials Project", "solid WSe₂ from the Materials Project"]}, "unpaired_electrons": {"+1": 0, "0": 1}}, "ground_state": {"method": "r²SCAN", "program": "our DFT code", "energy_above_hull_meV_per_atom": 0, "magnetic_order": "none"}, "notes_on_the_results": {"notes": ["Aligned by the mean electrostatic potential, HSE06's valence-band top lies 0.25 eV below r²SCAN's, and its conduction-band bottom 0.05 eV above r²SCAN's, whose gap is 0.70 eV with the supercell's settings. Unless it is said below, a deep level stays put while those edges move, so its depth changes by that edge's shift.", "At a charge of 0 the electron has a wide orbital made of the band's own states, so that electron's energy is counted from the conduction-band bottom, and moves with it from r²SCAN to HSE06.", "At a charge of +1, it has 6 Se at 2.51 to 2.59 Å and 2 Pd at 2.93 Å, where Nb had 6 Se at 2.56 to 2.64 Å and 2 Pd at 2.95 Å. At a charge of 0, with one unpaired electron and 45% of the atoms' spin on one W, it has 6 Se at 2.52 to 2.59 Å and 2 Pd at 2.95 Å, where Nb had 6 Se at 2.56 to 2.64 Å and 2 Pd at 2.95 Å.", "Where W has a partly filled d or f shell, its levels are less sure, since r²SCAN misplaces such a shell. This method has missed carriers that trap themselves on low-spin Co in its oxides, so it may miss one on Pd here, and a level near a band edge may in truth be deeper. At a charge of −1 the extra electrons spread widely from each of the search's usual starting structures that settled in PBEsol, whose conduction band lies too low. So four distorted starting structures were relaxed again at a k-point where that band lies 0.38 eV higher. None gave a settled structure with those electrons localised in the gap. A DX centre isn't ruled out.", "With the Fermi level less than 0.27 eV above the valence-band top its energy is below zero, so it would form until it had pushed the Fermi level back.", "The remaining notes are on the crystal's structure and ground state.", "At its size, the gap in r²SCAN is typically 20 to 40% too narrow, by our tests, and can be under half the real one."], "on_the_method": {"known_error": "Twenty donors' levels were 0.15 eV from measured ones on average, but the seven deeper than 0.1 eV were 0.4 off and the worst 1.4; formation energies were 0.5 eV off for Schottky and Frenkel pairs, nearly all in halides, and a like calculation of neutral oxygen vacancies was 0.8 eV off."}}, "run_times": {"this_property": ["Our DFT code, r²SCAN single point (26 atoms, 20 k-points): 37 s on 4 vCPUs (Intel Xeon).", "Our DFT code, HSE06 single point with band energies (26 atoms, 24 k-points, bands at 4 k-points): 7.4 min on 32 vCPUs (Intel Xeon).", "Our DFT code, HSE06 single point (26 atoms, 24 k-points): 7.0 min on 32 vCPUs (Intel Xeon).", "Our DFT code, r²SCAN single point with band energies (26 atoms, 32 k-points, bands at 4 k-points): 84 s on 4 vCPUs (Intel Xeon).", "Our DFT code, r²SCAN DFPT Γ-point phonons, permittivity and Born charges with their ground state (26 atoms, 72 k-points, further k-points of its own for the field's response): 11 min on 16 vCPUs (Intel Xeon).", "pydefect, finite-size charge corrections, 9 runs: 2 s each on 4 vCPUs (AMD EPYC), summing to 18 s.", "Its runs, timed or not, include those on the perfect crystal, and any on an element, but not those behind its hull of competing phases."]}}